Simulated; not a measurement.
{"formula": "K3AgNp2O9", "space_group": "P-3m1", "property": "spin–orbit splittings at the band edges", "method": {"name": "r²SCAN with spin–orbit coupling", "program": "dft", "known_error": "In our tests on 11 semiconductors with no atom heavier than tellurium, r²SCAN's split-off energies were typically 5% under the measured ones (in Carrier and Wei, arXiv:cond-mat/0403409), while its gaps are usually too narrow, and its spin splittings have had only one test against measurement (Sakano et al., arXiv:1205.3005)."}, "notes": ["The bands, and so the gap, were made self-consistent with spin–orbit coupling, with no atom moved.", "The crystal has an inversion, which with time reversal keeps every level twofold, so no band's spins are split.", "The remaining notes are on the crystal's structure and ground state.", "The ground state's two gaps alone don't show whether spin–orbit coupling has inverted the bands.", "Where empty 5f levels set the gap, that in r²SCAN can be far narrower than a hybrid functional's, and we haven't tested it against measurement.", "With spin–orbit coupling a gap in r²SCAN is usually too narrow, unless the bands are inverted, so it needn't be nearer the real one than the gap without."], "structure": {"cell": {"a": 6.018, "c": 7.454}, "sites": [["K", "1a", 0, 0, 0], ["K", "2d", "1/3", "2/3", 0.3526], ["Ag", "1b", 0, 0, 0.5], ["Np", "2d", "1/3", "2/3", 0.8367], ["O", "3e", 0.5, 0, 0], ["O", "6i", 0.1805, 0.8195, 0.6898]], "relaxed_in": "r²SCAN", "starting_structure": "a calculated one from the Alexandria database"}, "values": {"r²SCAN_gap_without_the_coupling_eV": 0.38, "r²SCAN_gap_with_the_coupling_eV": 0.11, "valence_top_at": "A", "conduction_bottom_at": "A", "valence_spin_splitting_meV": 0, "valence_spin_splitting_coefficient_α_eV_Å": 0, "conduction_spin_splitting_meV": 0, "conduction_spin_splitting_coefficient_α_eV_Å": 0}, "ground_state": {"method": "r²SCAN", "program": "dft", "energy_above_hull_meV_per_atom": 83, "magnetic_order": "none"}, "notes_on_the_results": {"notes": ["Without the coupling, neither edge is a threefold level that lies clear of the other bands, so no split-off energy is given."]}, "run_times": {"this_property": ["r²SCAN+SOC single point with band energies (15 atoms, 100 k-points, with a search for the band edges over many further k-points): 2.2 min on 16 vCPUs (Intel Xeon)."]}}